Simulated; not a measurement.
{"guest": "Hf", "face": "Al₃Sc(111)", "about": "Hf in place of Sc, from the face inwards. That bears on whether it gathers at the face of a growing film of Al3Sc, or is buried in it. The face was cut from the crystal with a = 4.09 Å, with Al and Sc outermost.", "method": "Plane-wave PAW DFT in VASP 6.6.1, with its usual datasets at 450 eV. rev-vdW-DF2 made the structures, from the proposals of the learned potential PET-MAD. RPBE, BEEF-vdW and r²SCAN+rVV10 are single points on those, with all lengths scaled to each one's own lattice. The face is an ideal one, in a small cell with no other defect, and energies are electronic unless they say otherwise. The slab is Al54Sc18, 12.0 Å thick with its lowest 24 atoms held, in a cell of 0.87 nm² by 25.3 Å. Its k-mesh is 2×2 shifted for structures and 4×4 shifted for energies, which are extrapolated from a Gaussian smearing of 0.2 eV, and have a dipole correction. The slab's runs have no spin, and each state was tested for a magnet from one start in rev-vdW-DF2. Against rev-vdW-DF2's, lengths are +1.1% in RPBE, +0.1% in BEEF-vdW, -0.3% in r²SCAN+rVV10. The guest is counted from solid Hf, and the atom that it replaces from solid Sc, which needn't be in equilibrium with this compound.", "search": "One Sc atom was replaced in each of 3 of its planes. At each site, PET-MAD relaxed 32 starts up to 1.5 Å off the site, and DFT the lowest one or two that stayed within 2.4 Å of it and left the other atoms on theirs. Any structure in which whole planes of the film had slid was set aside, even if lower, since these values are for the unfaulted film. The guest may be lower between the atoms, on top of the face, or where a neighbour has filled the site, none of which is sought here, and nor is any barrier.", "known_errors": ["Our check against measurements, mostly quoted ones, had only lone atoms in pure metals, with no halogen and only two on a lattice site. It added the interstitials' zero-point energies. For the deepest H's energy against the enthalpy of solution in the bulk, in 14 cases (H), rev-vdW-DF2 was off by a mean 0.11 eV (24% of their mean size), and by 21% in the changes between them, which met our mark. The first figure is 42% in RPBE, 52% in BEEF-vdW and 23% in r²SCAN+rVV10. For the face's state against the deepest, beside the enthalpy of segregation, in 15 cases (C, S, Si and H), rev-vdW-DF2 was off by a mean 0.29 eV (23% of their mean size), and by 56% in the changes between them, which missed our mark. The first figure is 25% in RPBE, 25% in BEEF-vdW and 30% in r²SCAN+rVV10. Those on a lattice site were off by 0.70 eV (50%) and 0.75 eV (79%), against measurements that we had marked beforehand as weak.", "In random samples, the differences between a case's states and tops moved by a mean 0.01 eV (1% of their mean size) and at most 0.10 eV, in 174 cases, with two more k-points each way in rev-vdW-DF2. Lone atoms' formation energies then moved by a mean 0.01 eV (1% of their mean size) and at most 0.14 eV, in 171 cases. The Bader charges' grid wasn't tested.", "Our DFT code, a second code with its own datasets, differed on the energies between states and tops by a mean 0.02 eV (1% of their mean size) and at most 0.14 eV, in 122 cases, and in r²SCAN+rVV10 by a mean 0.02 eV (1% of their mean size) and at most 0.15 eV, in 122 cases. It didn't repeat the formation energies.", "On lattice sites, a larger slab moved those differences in rev-vdW-DF2 by a mean 0.11 eV (13% of their mean size) and at most 0.53 eV, in 18 cases, and the formation energies by a mean 0.09 eV (5% of their mean size) and at most 0.59 eV, in 20 cases.", "Between the atoms, a larger slab moved those differences in rev-vdW-DF2 by a mean 0.08 eV (4% of their mean size) and at most 0.37 eV, in 9 cases, and the formation energies by a mean 0.05 eV (4% of their mean size) and at most 0.20 eV, in 9 cases.", "With three times the starts, on the same potential, 1 of 119 states and 1 of 15 tops were new or over 0.05 eV lower."], "sites": [{"site_under_the_outermost_atoms_Å": 0.2, "the_guest_lies": "in the site", "formation_energy_eV": {"rev-vdW-DF2": 0.16, "RPBE": 0.08, "BEEF-vdW": 0.13, "r²SCAN+rVV10": 0.08, "range": "0.08 eV, 71% of their mean size", "signs": "agree"}, "energy_over_that_at_4.9_Å_eV": {"rev-vdW-DF2": -0.03, "RPBE": -0.03, "BEEF-vdW": -0.01, "r²SCAN+rVV10": -0.03, "range": "0.02 eV, of values near zero", "signs": "too near zero to tell"}, "in_rev-vdW-DF2": {"move_off_the_site_Å": 0.11, "height_over_the_clean_face's_outermost_atoms_Å": -0.35, "nearest_neighbours_Å": {"Al": [2.78, 2.78, 2.78, 2.89, 2.89, 2.9, 2.9, 2.9, 2.9]}, "bader_charge_e": 0.68, "largest_move_of_a_film_atom_Å": 0.03, "it_and_its_neighbours_Å": "Hf 0.00 0.00 -0.35; Al -0.85 -1.48 -2.54; Al 1.70 -0.01 -2.55; Al -0.86 1.47 -2.55; Al 2.49 1.42 -0.02; Al -0.02 2.87 -0.02; Al -2.48 -1.45 -0.01; Al -0.02 -2.88 -0.01; Al -2.48 1.45 0.02; Al 2.50 -1.42 0.02"}}, {"site_under_the_outermost_atoms_Å": 2.6, "the_guest_lies": "in the site", "formation_energy_eV": {"rev-vdW-DF2": 0.18, "RPBE": 0.1, "BEEF-vdW": 0.13, "r²SCAN+rVV10": 0.09, "range": "0.09 eV, 72% of their mean size", "signs": "agree"}, "energy_over_that_at_4.9_Å_eV": {"rev-vdW-DF2": -0.01, "RPBE": -0.01, "BEEF-vdW": -0.01, "r²SCAN+rVV10": -0.01, "range": "0.00 eV, of values near zero", "signs": "too near zero to tell"}, "in_rev-vdW-DF2": {"move_off_the_site_Å": 0.04, "height_over_the_clean_face's_outermost_atoms_Å": -2.63, "nearest_neighbours_Å": {"Al": [2.85, 2.85, 2.85, 2.89, 2.89, 2.89, 2.89, 2.89, 2.89, 3.07, 3.07, 3.1]}, "bader_charge_e": 0.64, "largest_move_of_a_film_atom_Å": 0.03, "it_and_its_neighbours_Å": "Hf 0.00 0.00 -2.63; Al -0.84 -1.45 -4.93; Al -0.83 1.45 -4.94; Al 1.67 0.00 -4.94; Al -2.51 1.42 -2.52; Al 2.49 -1.46 -2.52; Al 0.03 -2.89 -2.52; Al -2.52 -1.42 -2.52; Al 2.49 1.47 -2.52; Al 0.03 2.89 -2.52; Al -1.66 0.01 -0.05; Al 0.84 -1.43 -0.05; Al 0.83 1.44 -0.02"}}, {"site_under_the_outermost_atoms_Å": 4.9, "the_guest_lies": "in the site", "formation_energy_eV": {"rev-vdW-DF2": 0.19, "RPBE": 0.11, "BEEF-vdW": 0.14, "r²SCAN+rVV10": 0.1, "range": "0.09 eV, 67% of their mean size", "signs": "agree"}, "in_rev-vdW-DF2": {"move_off_the_site_Å": 0.01, "height_over_the_clean_face's_outermost_atoms_Å": -4.92, "nearest_neighbours_Å": {"Al": [2.89, 2.89, 2.89, 2.89, 2.9, 2.9, 2.91, 2.91, 2.91, 2.91, 2.91, 2.91]}, "bader_charge_e": 0.66, "largest_move_of_a_film_atom_Å": 0.02, "it_and_its_neighbours_Å": "Hf 0.00 0.00 -4.92; Al 2.51 1.45 -4.93; Al 0.00 2.89 -4.93; Al 2.50 -1.46 -4.93; Al -2.51 1.44 -4.93; Al -2.51 -1.45 -4.94; Al 0.00 -2.90 -4.94; Al 1.68 0.00 -7.30; Al -0.84 1.45 -7.30; Al -0.84 -1.45 -7.30; Al 0.82 -1.42 -2.53; Al -1.65 0.00 -2.53; Al 0.82 1.43 -2.52"}}], "run_times": ["rev-vdW-DF2 single points on a crystal at several volumes in VASP, 3 runs (2 to 4 atoms): 280 to 442 s each on 16 vCPUs (AMD EPYC, Intel Xeon).", "RPBE single points on a crystal at several volumes in VASP, 3 runs (2 to 4 atoms): 30 to 56 s each on 16 vCPUs (AMD EPYC).", "BEEF-vdW single points on a crystal at several volumes in VASP, 3 runs (2 to 4 atoms): 408 to 589 s each on 16 vCPUs (AMD EPYC).", "r²SCAN+rVV10 single points on a crystal at several volumes in VASP, 3 runs (2 to 4 atoms): 170 to 334 s each on 16 vCPUs (AMD EPYC, Intel Xeon).", "a search with the learned potential PET-MAD, 4 runs (72 atoms): 57 to 81 s each on 16 vCPUs (AMD EPYC).", "rev-vdW-DF2 relaxation of a slab in VASP, with the learned potential PET-MAD choosing the steps, 5 runs (72 atoms): 302 to 571 s each on 16 vCPUs (AMD EPYC).", "rev-vdW-DF2 single point on a slab in VASP, with Bader's charges by critic2, 4 runs (72 atoms): 470 to 723 s each on 16 vCPUs (AMD EPYC).", "RPBE, BEEF-vdW and r²SCAN+rVV10 single points on a slab in VASP, 4 runs (72 atoms): 2,748 to 3,251 s each on 16 vCPUs (AMD EPYC, Intel Xeon).", "rev-vdW-DF2 test for spin in VASP, 4 runs (72 atoms): 769 to 3,444 s each on 16 vCPUs (AMD EPYC)."]}